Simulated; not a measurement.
{"formula": "Y6PN2S2", "space_group": "C2/m", "property": "optical response and colour of a metal", "method": {"name": "r²SCAN", "program": "dft", "known_error": "In our tests on 21 metals, its reflectance near 633 nm missed the measured one by 4 percentage points in the median, but by 19 to 28 in copper, TiN and AuAl₂, and in an earlier test by 38 in VN."}, "notes": ["The spectrum is that of independent particles, without local fields or spin–orbit coupling. The free electrons' damping isn't calculated, but taken as 0.1 eV. The transitions between bands are smeared by 0.1 eV, and their lifetimes, which would smooth peaks and dips, are left out.", "A reflectance is a flat surface's at normal incidence, and the colour is that of its mirror reflection in daylight. They and ε are means over polarisations. The film is free-standing and has that mean ε, and the sunlight is AM1.5G. The sphere is far smaller than the wavelength, and a value for a range is a mean over photon energy. The dip is the lowest clear local minimum from 390 to 750 nm, and its place is only rough.", "The lowest plasmon is taken as the first energy at which ε₁ rises through zero with an ε₂ under 2, or under 5 if that zero is sharp. The strongest peak of energy loss can lie far higher. Over 8 eV ε₁ often grazes zero, so the plasmon can be many eV wide, and another zero could have counted. Its energy hasn't been tested against measurement."], "values": {"unscreened_plasma_energy_of_free_electrons_eV": 3.17, "least_unscreened_plasma_energy_over_polarisations_eV": 2.72, "polarisation_of_plasmon_and_onset": "in the direction in which the crystal conducts best", "lowest_plasmon_eV": 14.03, "interband_onset_eV": null, "reflectance_percent": {"450 nm": 24, "550 nm": 29, "633 nm": 41, "650 nm": 42}, "permittivity_at_633_nm": {"ε1": -0.72, "ε2": 7.4}, "dip_in_reflectance": {"wavelength_nm": 480, "reflectance_percent": 21}, "interband_ε2": {"0.5 eV": 35, "0.75 eV": 18, "1 eV": 13, "1.25 eV": 13, "1.5 eV": 13, "2 eV": 7.0, "3 eV": 5.4, "5 eV": 6.1}, "plasmonic_quality_−ε1/ε2_at_633_nm": 0.1, "colour_CIELAB": {"L*": 62, "a*": 11, "b*": 12, "C*": 16}, "sunlight_absorbed_by_an_opaque_piece_percent": 57, "daylight_through_a_10_nm_film_percent": 59, "width_of_hyperbolic_range_eV": 0.0, "absorption_of_a_small_sphere_in_water_um2_per_um3": {"400 to 700 nm": 24, "700 to 1350 nm": 11}, "mean_interband_ε2_from_800_to_2500_nm": 17}, "structure": {"cell": {"a": 6.422, "b": 11.212, "c": 6.507, "beta": 109.07}, "sites": [["Y", "4i", 0.2219, 0, 0.7177], ["Y", "8j", 0.2443, 0.1762, 0.2767], ["P", "2a", 0, 0, 0], ["N", "4h", 0, 0.1659, 0.5], ["S", "4g", 0, 0.3387, 0]], "relaxed_in": "r²SCAN", "starting_structure": "a calculated one from the Alexandria database"}, "ground_state": {"method": "r²SCAN", "program": "dft", "energy_above_hull_meV_per_atom": 82, "magnetic_order": "none"}, "notes_on_the_results": {"notes": ["The free electrons' plasma energy is 3.17 eV (3.6 at 18° from c, 3.1 at 38° from a and 2.7 along b). The plasmon is given for light polarised in the direction in which the crystal conducts best. That polarisation's ε₁ first rises through zero at 1.82 eV, but with an ε₂ of 7.0 that is too damped to count as a plasmon. The lowest zero that is sharp, or has little loss, is the plasmon at 14.03 eV.", "For light polarised in the direction in which the crystal conducts best, the ε₂ of the transitions between bands is already over 1 at 0.3 eV, the lowest energy that is looked at, so no onset is given. A clear window, in which it stays under 1 just above the plasmon, is looked for only where the plasmon lies under 5 eV.", "At 633 nm, by axis, ε is −1.9 + 6.9i at 37° from c, −1.9 + 6.8i along b and 1.7 + 8.4i at 18° from a. Depending on the polarisation, the reflectance runs from 36 to 43%, a contrast of 6 points by the unrounded values.", "Between 0.5 and 5 eV, a small sphere of it in water absorbs with its most prominent peak at 2.16 eV, where its cross-section for each volume is 30 μm² per μm³ and ε is −0.61 + 5.0i for the polarisation that absorbs most. The sphere's plasmon needs ε₁ near −3.5 and a small ε₂.", "From 0.90 eV to 2.22 eV, ε₁ is negative for one polarisation and positive for another, and that is the widest of several such stretches. But to count as hyperbolic it has to be larger in size than ε₂ in both, and no such range is 0.05 eV wide. Within that stretch it comes nearest at 1.24 eV, where ε is −6.1 + 11i at 4° from c and 5.6 + 16i along b."]}, "run_times": {"this_property": ["r²SCAN single point with independent-particle optics (11 atoms, 288 k-points, 142 bands, k·p interpolation between the k-points): 66 s on 16 vCPUs (Intel Xeon)."]}}